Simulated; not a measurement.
{"step": "(EtCp)* + O* → cyclo[C(CHCH3)CHCHCHCH]* + OH*", "abbreviations": {"EtCp": "ethylcyclopentadienyl, C7H9"}, "face": "Ru(10-11)", "about": "Part of a network of reactions for the thermal atomic layer deposition of Ru on itself. The slab was cut from the crystal at rev-vdW-DF2's lattice (a = 2.711, c = 4.276 Å), and is 6.5 Å thick, with its lowest 50% of atoms held. In rev-vdW-DF2 its surface energy is 10% above that of the lowest face that was tried, (0001). In rev-vdW-DF2's tests of this slab with Cl, CO and an adatom, a finer k-mesh than the energies' moved an energy of adsorption by up to 0.02 eV (1.0%), a wider cell (where the site was the same) by 0.008 eV (0.4%), and more held layers by 0.09 eV (4.8%), where the percentages are of those energies' mean size.", "method": "Plane-wave PAW DFT in our DFT code. rev-vdW-DF2 made the structures and vibrations, from starts that learned potentials proposed, and r²SCAN+rVV10, optB88-vdW and RPBE are single points on those structures. optB88-vdW is close kin to rev-vdW-DF2, so their agreement shows little, and RPBE has no dispersion, so it binds large fragments too weakly. A star marks what is adsorbed. Each fragment is alone in its cell on a clean face, where a film that grows is crowded and rough. Energies are electronic, with no zero-point energy unless they say so. The slab is Ru56, with its lowest 28 atoms held, in a cell of 0.93 nm² by 25 Å, with a dipole correction. Its k-mesh is 2×2 shifted for structures and 3×3 for energies, which are extrapolated from a Gaussian smearing of 0.2 eV. Each energy had a search for lower electronic states. rev-vdW-DF2's also tested for a magnet, and the other methods have spin only where it found one. Wavenumbers are with the slab held still, so by the reduced mass the stretch of a bond to one of its atoms is too low, by up to about half where that atom is much the lighter. Reactants and products are each at their lowest found, and apart, from runs that aren't among those timed here. Atoms count as bonded within 1.22 times the sum of their covalent radii plus 0.1 Å, and hollows of different stacking aren't told apart.", "search": "The learned potential PET-MAD began 18 scans and 40 guesses with the bonds half made, and refined the lowest, which it also tried at 24 other places. Another learned potential climbed from 32 copies of the lowest tops. DFT tried 4 of the lowest paths, and a lower one may exist. Moves between sites and conformers are taken to be faster than the step. One calculator jumped between all these structures, which is the likely cause of any warning on its trajectory's energy.", "known_errors": ["Against 15 barriers of small molecules on Ru, Rh, Ir and NiAl, derived from measurements (three are those of functionals that match molecular beams, one of them RPBE), the mean absolute error was 0.41 eV (46% of the mean size) in rev-vdW-DF2, 0.50 (55%) in r²SCAN+rVV10, 0.35 (39%) in optB88-vdW and 0.16 (18%) in RPBE. On average rev-vdW-DF2 put the 7 from the gas 0.56 eV (77%) too low, the 5 splittings on the surface 0.29 eV (31%) too low and the 3 recombinations 0.28 eV (22%) too high. In rev-vdW-DF2, 29 differences between them of over 0.2 eV (0.87 on average) were 58% off, and 86% had the right sign. So rev-vdW-DF2 missed our pass mark (0.2 eV and 25%, with differences under 50% off and 85% right in sign). RPBE met it. Trends between faces are barely tested. No measured case had a halogen, a precursor or a large ligand, or was on Mo or a silicide.", "A random 162 steps were searched again on PET-MAD alone, about three times as hard and from another seed. In rev-vdW-DF2 its top was over 0.1 eV lower (about 14% of a typical barrier) in 24, and that much higher in 11. Only 10 of the lower ones were converged saddles that lead to the products, and those were at most 0.5 eV lower.", "As a test of the program alone, VASP made r²SCAN+rVV10 single points on the same structures for 1099 steps of smaller fragments without spin. Its barriers differed from our DFT code's by a mean 0.004 eV (0.6% of their mean size), and by at most 0.03."], "outcome": "The top is a saddle that was converged on DFT's forces, with a negative curvature along its mode. DFT relaxations from its two sides gave the structures before and after it. Those could stop at 0.05 eV/Å, so either may be a shelf and no true minimum.", "top_above_the_reactants_eV": {"rev-vdW-DF2": 1.2, "r²SCAN+rVV10": 1.29, "optB88-vdW": 1.25, "RPBE": 1.27, "range": "0.09 eV, 7% of their mean size (0.09 eV without RPBE)"}, "reaction_energy_eV": {"rev-vdW-DF2": -0.03, "r²SCAN+rVV10": -0.12, "optB88-vdW": -0.01, "RPBE": 0.08, "range": "0.20 eV, of values near zero (0.11 eV without RPBE)", "signs": "differ, but only by RPBE's"}, "rates": {"about": "By transition-state theory, at kT/h over the highest in free energy of the top and the two sides, with no tunnelling, diffusion or count of equivalent paths. Where two fragments meet, a constant is per site, and is to be multiplied by both coverages. The adsorbate's atoms vibrate harmonically on a rigid slab, with imaginary modes and those under 50 cm⁻¹ raised to that, which understates the entropy of what is loosely bound.", "°C": [200, 300, 400], "forward": {"rev-vdW-DF2_zero_point_change_to_the_top_eV": -0.13, "rev-vdW-DF2_prefactor_over_the_top_at_300_°C_per_s": "8.6e+12", "log10_rate_constant_per_s": {"rev-vdW-DF2": [1.4, 3.5, 5.0], "r²SCAN+rVV10": [0.5, 2.7, 4.3], "optB88-vdW": [1.0, 3.1, 4.7], "RPBE": [0.8, 3.0, 4.5], "range": [0.9, 0.8, 0.7], "range_without_RPBE": [0.9, 0.8, 0.7]}}, "backward": {"rev-vdW-DF2_zero_point_change_to_the_top_eV": -0.12, "rev-vdW-DF2_prefactor_over_the_top_at_300_°C_per_s": "5.2e+12", "log10_rate_constant_per_s": {"rev-vdW-DF2": [0.9, 3.0, 4.4], "r²SCAN+rVV10": [-1.0, 1.4, 3.1], "optB88-vdW": [0.7, 2.8, 4.3], "RPBE": [1.3, 3.3, 4.8], "range": [2.3, 1.9, 1.7], "range_without_RPBE": [1.9, 1.6, 1.3]}}}, "in_rev-vdW-DF2": {"apart": {"(EtCp)*": "C to 1 Ru (×3); C to 2 Ru (×2)", "O*": "O to 3 Ru", "cyclo[C(CHCH3)CHCHCHCH]*": "C to 1 Ru (×4); C to 2 Ru (×2)", "OH*": "O to 3 Ru"}, "along_the_path": {"before": {"eV_against_the_top_on_the_structures_mesh": -0.89, "parting_C5–H6_Å": 1.18, "forming_H6–O17_Å": 2.65, "bonded": "C to 1 Ru (×4); H to 1 Ru; C to 2 Ru (×2); O to 3 Ru"}, "top": {"eV_against_the_top_on_the_structures_mesh": 0.0, "parting_C5–H6_Å": 1.44, "forming_H6–O17_Å": 1.35, "bonded": "C to 1 Ru (×4); H to 1 Ru; C to 2 Ru (×2); O to 2 Ru"}, "after": {"eV_against_the_top_on_the_structures_mesh": -0.76, "parting_C5–H6_Å": 3.38, "forming_H6–O17_Å": 0.97, "bonded": "C to 1 Ru (×4); C to 2 Ru (×2); O to 3 Ru"}}, "at_the_top": {"bonds_to_the_slab_Å": {"C5–Ru(s)": [2.29], "H6–Ru(s)": [1.95], "C8–Ru(s)": [2.31, 2.53], "C9–Ru(s)": [2.14], "C11–Ru(s)": [2.18], "C13–Ru(s)": [2.15], "C15–Ru(s)": [2.31, 2.37], "O17–Ru(s)": [2.01, 2.02]}, "own_bonds_Å": {"C1–C5": 1.52, "C5–C8": 1.47, "C8–C9": 1.48, "C9–C11": 1.48, "C11–C13": 1.48, "C8–C15": 1.49, "C13–C15": 1.47}, "bader_charge_e": -1.21, "bader_charges_e": {"C1": 0.03, "C5": -0.17, "C8": -0.11, "C9": -0.13, "C11": -0.14, "C13": -0.13, "C15": -0.2, "O17": -0.9}, "work_function_eV": {"clean": 5.2, "with_it": 4.22}, "d_band_centre_of_the_bonded_atoms_when_clean_eV": -1.38, "largest_move_of_a_slab_atom_Å": 0.1, "wavenumbers_cm-1": "1447i 83 109 142 172 204 232 267 300 308 367 373 438 448 527 535 583 601 706 737 756 773 797 862 878 913 937 945 1008 1015 1032 1080 1128 1152 1212 1243 1255 1278 1316 1355 1372 1430 1440 2866 2916 2934 2954 2983 3005 3042 3053", "structure_Å": "C1 0.00 0.00 3.21; H2 -0.85 0.64 3.47; H3 0.47 -0.34 4.14; H4 -0.40 -0.88 2.68; C5 0.99 0.78 2.35; H6 0.14 1.71 1.65; H7 1.34 1.69 2.87; C8 2.16 0.07 1.78; C9 3.53 0.61 1.83; H10 3.72 1.55 2.36; C11 4.50 -0.51 1.93; H12 5.34 -0.44 2.64; C13 3.70 -1.75 1.87; H14 4.01 -2.67 2.38; C15 2.28 -1.41 1.69; H16 1.52 -2.07 2.16; O17 -0.55 2.85 1.43; Ru(s) 0.75 0.74 0.07; Ru(s) 3.40 0.83 -0.29; Ru(s) 5.66 -0.55 0.08; Ru(s) 3.40 -1.95 -0.25; Ru(s) 0.69 -1.96 0.02; Ru(s) -1.47 2.15 -0.23; Ru(s) 0.74 3.50 0.04"}}, "run_times": ["a search for a fragment's poses with the learned potential PET-MAD (72 atoms): 468 s on 16 vCPUs (Intel Xeon).", "a search for a step's saddles with the learned potential PET-MAD (73 atoms): 1,761 s on 16 vCPUs (Intel Xeon).", "rev-vdW-DF2 search for a saddle and its ends in our DFT code, with the learned potential PET-MAD choosing the steps, 2 runs (73 atoms): 563 to 2,560 s each on 16 vCPUs (AMD EPYC, Intel Xeon).", "rev-vdW-DF2 relaxation of a slab in our DFT code (56 atoms): 27 s on 16 vCPUs (AMD EPYC).", "rev-vdW-DF2 single point on a slab in our DFT code, with a search for lower electronic states, 3 runs (56 to 73 atoms): 19 to 386 s each on 16 vCPUs (AMD EPYC, Intel Xeon).", "r²SCAN+rVV10 single point on a slab in our DFT code, with a search for lower electronic states, 2 runs (56 to 73 atoms): 107 to 170 s each on 16 vCPUs (AMD EPYC).", "optB88-vdW single point on a slab in our DFT code, with a search for lower electronic states, 2 runs (56 to 73 atoms): 68 to 107 s each on 16 vCPUs (Intel Xeon).", "RPBE single point on a slab in our DFT code, with a search for lower electronic states, 2 runs (56 to 73 atoms): 29 to 34 s each on 16 vCPUs (AMD EPYC).", "searches for saddles and their ends with a learned potential, and not DFT (73 atoms): 16 s on one shared H100.", "rev-vdW-DF2 force constants of an adsorbate by finite differences in our DFT code, 3 runs (73 atoms): 632 to 1,288 s each on 16 vCPUs (Intel Xeon)."]}